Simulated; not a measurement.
{"material": "amorphous Hf₃₅Ta₂₄Si₂₂La₁₉ oxide", "family": "amorphous high-κ oxides", "design": {"base": "Hf", "second": "Si", "second_percent": 22, "third": "La", "third_percent": 19, "fourth": "Ta", "fourth_percent": 24, "nitrogen": 0}, "nominal_atomic_percent": {"Hf": 11.57, "La": 6.28, "O": 66.94, "Si": 7.27, "Ta": 7.93}, "method": "One cell of this glass, which learned potentials quenched from the melt and DFT then relaxed. One cell's values scatter about the glass's. Springs kept the hot anions from pairing. So fast a quench leaves more disorder than a real glass has, and the composition may really crystallise or unmix. VASP then calculated the cells in r²SCAN+rVV10 at one k-point, without spin. A cell counts as relaxed if no force is over 0.15 eV/Å. A learned potential proposes how the ions follow a strain or a field, and directions in which it slides are pinned. That can leave one cell's modulus a fifth too high. The moduli are Voigt's averages, an upper bound. Neighbours are counted within 1.32 times the cation's usual distance to its three nearest anions, and their means are over the cations. The mean bond length averages each kind of bond's median. The formation energy is from the elements' crystals and molecules, whose runs had their own cutoff and k-meshes, with no correction. The electrons' responses are plain r²SCAN's. The spectrum is of independent electrons on a finer mesh, with the empty bands raised by HSE06's shift. Tauc's line is fitted where α is 30,000 to 200,000 per cm, and no gap is given where it ends well below the cells' lowest transitions. The index is at 633 nm, from ε∞ in a finite field, with that spectrum's dispersion.", "check_against_measurements": {"summary": "Against measurements on dense films and bulk glasses of oxides and oxynitrides, this method's mean error, and its root-mean-square error in a change, were: density 1% low and 5% (45 cases); Young's modulus 18% low and 21% (29 cases); index 1% high and 3% (34 cases); dielectric constant κ 3% low and 37% (76 cases); Tauc gap 13% low and 23% (31 cases, and 1 with no value). Over amorphous materials of all sorts, they were 1% high and 2% for 50 bond lengths, and 1% high and 13% for 53 coordination numbers. No formation energy or thermal conductivity was compared.", "properties": {"density": {"bar": "met", "least_change_taken_as_resolved": "12%"}, "Young's modulus": {"bar": "missed, with an error in a change of 21% (23% among films), against a bar of 11% and 64% for predicting no change", "least_change_taken_as_resolved": "26%"}, "refractive index": {"bar": "missed, with an error in a change of 4.1% among films, against a bar of 3.5% and 19% for predicting no change", "least_change_taken_as_resolved": "7%"}, "dielectric constant κ": {"bar": "missed, with an error in a change of 37% (45% among films), against a bar of 15% and 90% for predicting no change", "least_change_taken_as_resolved": "57%"}, "Tauc gap": {"bar": "missed, with an error in a change of 23%, against a bar of 9% and 39% for predicting no change", "least_change_taken_as_resolved": "26%"}, "mean bond length": {"bar": "missed, with an error in a change of 2.7% among films, against a bar of 2% and 22% for predicting no change", "least_change_taken_as_resolved": "4%"}, "mean coordination number": {"bar": "missed, with an error in a change of 13% (15% among films), against a bar of 10% and 69% for predicting no change", "least_change_taken_as_resolved": "17%"}}}, "atoms_in_the_cell": {"Hf": 12, "La": 7, "O": 68, "Si": 8, "Ta": 7}, "density_g_per_cm3": 7.011, "youngs_modulus_gpa": 111.372, "mean_coordination": 5.882, "mean_bond_length_angstrom": 2.103, "formation_energy_ev_per_atom": -3.441, "static_dielectric_constant": 15.987, "refractive_index": 1.972, "tauc_gap_ev": 5.124, "bulk_modulus_gpa": 89.897, "shear_modulus_gpa": 43.05, "electronic_dielectric_constant": 3.779, "hse06_gap_between_levels_at_gamma_ev": 4.77, "failures": [], "structure_from_the_learned_potential": {"cubic_cell_side_angstrom": 11.097, "positions_angstrom": {"Hf": [[4.44, 4.632, 5.554], [1.795, 2.625, 3.473], [6.035, 9.576, 8.498], [0.034, 7.575, 10.702], [7.152, 1.682, 10.284], [4.308, 2.977, 8.707], [6.334, 1.095, 6.806], [7.934, 6.937, 8.984], [2.774, 10.538, 2.25], [3.123, 9.226, 10.337], [5.781, 7.797, 5.909], [2.406, 6.488, 8.748]], "La": [[5.578, 2.492, 3.141], [9.453, 9.695, 6.506], [10.361, 10.398, 2.616], [10.487, 5.678, 6.928], [2.906, 10.681, 6.45], [2.472, 7.001, 2.105], [6.121, 8.76, 1.275]], "O": [[9.884, 10.374, 9.056], [3.653, 8.93, 1.22], [0.926, 9.549, 10.45], [4.865, 4.59, 9.864], [10.817, 3.287, 3.704], [6.635, 0.4, 8.779], [6.195, 5.556, 6.415], [6.548, 6.545, 10.581], [5.729, 4.696, 1.31], [1.312, 9.237, 2.33], [10.031, 8.657, 4.452], [9.733, 8.985, 0.215], [9.428, 6.235, 10.32], [6.402, 2.874, 8.275], [5.746, 8.954, 4.199], [8.268, 4.954, 8.33], [2.152, 4.829, 9.809], [5.146, 9.576, 10.263], [7.336, 6.558, 2.485], [1.492, 4.346, 2.335], [8.287, 8.979, 2.541], [8.046, 11.066, 11.009], [9.827, 0.663, 4.826], [5.298, 10.851, 2.386], [3.548, 10.445, 4.142], [1.803, 6.113, 6.789], [3.578, 8.038, 8.753], [10.702, 4.17, 8.815], [9.009, 2.394, 9.841], [2.876, 2.514, 10.28], [4.914, 9.475, 6.783], [0.521, 1.435, 10.289], [7.776, 8.92, 9.609], [4.0, 6.783, 5.567], [9.887, 5.935, 3.453], [1.964, 8.639, 6.044], [1.719, 1.713, 5.423], [0.128, 6.441, 1.293], [7.169, 2.073, 1.276], [3.786, 4.331, 7.389], [9.713, 1.337, 1.857], [8.736, 4.428, 5.684], [10.75, 2.963, 6.382], [4.405, 1.325, 7.457], [3.045, 0.132, 0.294], [1.367, 0.833, 2.751], [9.068, 3.944, 1.438], [8.111, 2.673, 3.542], [0.495, 7.033, 8.831], [1.755, 6.607, 4.227], [7.683, 7.501, 5.197], [11.025, 3.973, 0.158], [2.463, 10.662, 8.818], [5.665, 4.905, 3.826], [8.095, 2.119, 6.402], [0.409, 0.456, 7.326], [1.664, 2.616, 8.018], [7.322, 4.021, 10.556], [9.262, 7.514, 7.585], [5.117, 1.796, 10.654], [5.859, 3.106, 5.745], [4.827, 6.931, 2.263], [6.433, 7.68, 7.837], [7.367, 10.323, 6.761], [2.13, 7.366, 10.783], [3.472, 3.401, 4.283], [3.551, 2.12, 1.846], [5.758, 0.577, 4.845]], "Si": [[6.052, 5.022, 10.822], [2.322, 7.149, 5.605], [5.918, 5.792, 2.524], [8.883, 9.914, 10.296], [5.192, 10.436, 3.956], [3.675, 1.626, 0.293], [0.862, 1.974, 6.76], [8.583, 2.421, 1.968]], "Ta": [[1.079, 3.346, 9.802], [10.755, 4.8, 2.189], [9.439, 2.447, 4.988], [8.701, 7.524, 3.655], [0.665, 11.025, 9.29], [9.268, 4.2, 10.239], [7.275, 4.069, 6.824]]}}, "structure_relaxed_by_dft": {"cubic_cell_side_angstrom": 11.048, "positions_angstrom": {"Hf": [[4.339, 4.671, 5.58], [1.785, 2.604, 3.424], [5.984, 9.519, 8.456], [0.113, 7.466, 10.563], [7.104, 1.665, 10.245], [4.249, 2.99, 8.721], [6.258, 1.126, 6.8], [7.916, 6.931, 8.97], [2.742, 10.412, 2.22], [3.137, 9.109, 10.251], [5.799, 7.777, 5.858], [2.607, 6.264, 8.654]], "La": [[5.513, 2.52, 3.163], [9.385, 9.649, 6.442], [10.306, 10.352, 2.54], [10.493, 5.66, 6.942], [2.897, 10.657, 6.379], [2.488, 6.891, 2.037], [6.127, 8.743, 1.256]], "O": [[9.861, 10.314, 8.967], [3.651, 8.851, 1.193], [0.964, 9.415, 10.303], [4.759, 4.659, 9.886], [10.767, 3.271, 3.684], [6.542, 0.405, 8.753], [6.129, 5.583, 6.367], [6.536, 6.546, 10.59], [5.701, 4.674, 1.359], [1.264, 9.143, 2.207], [10.046, 8.663, 4.39], [9.744, 8.896, 0.144], [9.41, 6.171, 10.265], [6.334, 2.889, 8.263], [5.839, 8.952, 4.159], [8.183, 4.959, 8.3], [2.083, 4.763, 9.868], [5.136, 9.557, 10.236], [7.342, 6.481, 2.564], [1.511, 4.334, 2.312], [8.29, 8.921, 2.472], [8.069, 11.026, 10.957], [9.739, 0.673, 4.814], [5.259, 10.855, 2.376], [3.525, 10.223, 4.103], [1.854, 6.026, 6.674], [3.688, 7.898, 8.705], [10.622, 4.113, 8.805], [8.941, 2.374, 9.761], [2.828, 2.464, 10.24], [4.882, 9.431, 6.731], [0.514, 1.355, 10.25], [7.716, 8.9, 9.586], [3.982, 6.83, 5.507], [9.895, 5.925, 3.45], [1.896, 8.619, 6.085], [1.713, 1.72, 5.373], [0.145, 6.368, 1.227], [7.096, 2.049, 1.279], [3.739, 4.51, 7.508], [9.666, 1.393, 1.863], [8.687, 4.44, 5.66], [10.684, 2.946, 6.373], [4.326, 1.391, 7.438], [3.038, 0.106, 0.303], [1.369, 0.784, 2.744], [8.961, 3.976, 1.427], [8.027, 2.706, 3.539], [0.635, 6.824, 8.74], [1.736, 6.68, 4.156], [7.758, 7.531, 5.238], [10.935, 3.859, 0.214], [2.525, 10.57, 8.748], [5.556, 4.916, 3.865], [8.0, 2.157, 6.367], [0.454, 0.443, 7.257], [1.674, 2.63, 7.976], [7.233, 3.997, 10.511], [9.303, 7.521, 7.651], [5.072, 1.838, 10.601], [5.742, 3.139, 5.767], [4.845, 6.944, 2.267], [6.465, 7.653, 7.77], [7.305, 10.316, 6.739], [2.198, 7.259, 10.691], [3.4, 3.436, 4.305], [3.503, 2.151, 1.845], [5.609, 0.606, 4.858]], "Si": [[5.996, 5.027, 10.818], [2.301, 7.166, 5.558], [5.895, 5.779, 2.565], [8.88, 9.859, 10.225], [5.164, 10.387, 3.931], [3.645, 1.607, 0.308], [0.872, 1.979, 6.72], [8.501, 2.443, 1.967]], "Ta": [[1.025, 3.278, 9.791], [10.714, 4.768, 2.171], [9.374, 2.467, 4.969], [8.713, 7.499, 3.641], [0.706, 10.933, 9.192], [9.179, 4.17, 10.234], [7.215, 4.091, 6.796]]}}, "run_times": ["melt and quench on the learned potential PET-MAD-S 1.6 (with VASP's single points, to correct its pressure), 6 runs (97 to 102 atoms): 10,014 to 11,877 s each on 4 vCPUs (AMD EPYC).", "r²SCAN+rVV10 relaxation in VASP, 6 runs (97 to 102 atoms): 591 to 5,777 s each on 16 vCPUs (AMD EPYC, Intel Xeon).", "r²SCAN response to a field in VASP, 4 runs (97 to 102 atoms): 2,281 to 3,308 s each on 16 vCPUs (AMD EPYC).", "r²SCAN+rVV10 force constants in VASP, 4 runs (97 to 102 atoms): 894 to 2,264 s each on 16 vCPUs (AMD EPYC, Intel Xeon).", "r²SCAN+rVV10 elastic constants in VASP, 5 runs (97 to 102 atoms): 1,307 to 1,765 s each on 16 vCPUs (AMD EPYC, Intel Xeon).", "HSE06 levels in VASP, 4 runs (97 to 102 atoms): 283 to 408 s each on 16 vCPUs (AMD EPYC, Intel Xeon).", "r²SCAN optical spectrum in VASP, 4 runs (97 to 102 atoms): 798 to 1,266 s each on 16 vCPUs (AMD EPYC, Intel Xeon).", "r²SCAN+rVV10 elastic constants in VASP, with no result: 1,466 s on 16 vCPUs (Intel Xeon)."]}